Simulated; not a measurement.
{"formula": "Ca2Pt4GaGe3", "space_group": "P-4m2", "property": "relaxed structure and formation energy", "method": {"name": "r²SCAN", "program": "our DFT code", "known_error": "On alloys and other crystals with few anions or none in our tests, it missed measured formation enthalpies by 0.05 eV per atom and volumes by 1.5% on average. Its competing phases and elements may have used any of our builds. Put on one zero, their energies agreed within 0.13 meV per atom in nine of ten, but about one magnetic run in fifty ended in another state."}, "notes": ["A learned potential took the relaxation's first steps, and DFT finished it. No distortion of lower symmetry was looked for, except any that an order of spins or orbitals brings, so the crystal may be unstable against one.", "The values with spin–orbit coupling rest on a further run, with no atom moved. All the others leave it out. In our tests on six compounds, our DFT code and VASP differed by 0.01 eV per atom on average in the coupling's effect on the formation energy.", "The hull is built from a list of measured and predicted phases of these elements, in the same method. Most of those were relaxed by a learned potential and then loosely by DFT, which in a few left the potential's cell as it was.", "In our tests the cohesive energies of 22 transition metals missed by 0.4 eV per atom on average, and a compound carries its elements' errors in proportion.", "The states at the Fermi level are averaged over about 0.1 eV.", "A label such as Pt1 counts that element's sites, in the structure's order.", "The formation energy is relative to fcc Ca, fcc Pt, α-Ga and diamond Ge.", "Our list of phases has no other structure of this formula, so none was compared."], "caution": "Some of these results are doubtful; see the notes after them.", "structure": {"cell": {"a": 4.223, "c": 10.45}, "sites": [["Ca", "2g", 0, 0.5, 0.2518], ["Pt", "1a", 0, 0, 0], ["Pt", "1b", 0.5, 0.5, 0], ["Pt", "2g", 0, 0.5, 0.6334], ["Ga", "1c", 0.5, 0.5, 0.5], ["Ge", "1d", 0, 0, 0.5], ["Ge", "2g", 0, 0.5, 0.8668]], "relaxed_in": "r²SCAN", "before_relaxation": {"source": "a calculated one from the Alexandria database", "space_group": "P-4m2", "cell": {"a": 4.267, "c": 10.529}, "sites": [["Ca", "2g", 0, 0.5, 0.2506], ["Pt", "1a", 0, 0, 0], ["Pt", "1b", 0.5, 0.5, 0], ["Pt", "2g", 0, 0.5, 0.6331], ["Ga", "1c", 0.5, 0.5, 0.5], ["Ge", "1d", 0, 0, 0.5], ["Ge", "2g", 0, 0.5, 0.8675]]}}, "values": {"formation_energy_eV_per_atom": -0.872, "energy_above_hull_meV_per_atom": 3, "cohesive_energy_eV_per_atom": 5.01, "band_gap_eV": 0.0, "states_at_fermi_level_per_eV_per_atom": 0.51, "unenhanced_sommerfeld_coefficient_mJ_per_K2_per_mol_of_atoms": 1.2, "density_g_per_cm3": 10.23, "volume_Å3_per_atom": 18.63, "magnetic_order": "none", "formation_energy_with_spin_orbit_eV_per_atom": -0.854, "band_gap_with_spin_orbit_eV": 0.0, "states_at_fermi_level_with_spin_orbit_per_eV_per_atom": 0.53, "dimensions_of_bonding": 3, "is_polar": false, "nearest_neighbours_Å": {"Pt–Ge": 2.44, "Pt–Ga": 2.53, "Ca–Pt": 3.22}, "neighbours": {"Ca": "8 Pt (4 at 3.22 and 4 at 3.37 Å), 6 Ge (4 at 3.23 and 2 at 3.34 Å) and 2 Ga at 3.34 Å", "Pt1 and Pt2": "4 Ge at 2.53 Å, 4 Pt at 2.99 Å and 4 Ca at 3.37 Å", "Pt3": "3 Ge (1 at 2.44 and 2 at 2.53 Å), 2 Ga at 2.53 Å and 4 Ca at 3.22 Å", "Ga": "4 Pt at 2.53 Å, 4 Ge at 2.99 Å and 4 Ca at 3.34 Å [distorted cuboctahedron]", "Ge1": "4 Pt at 2.53 Å, 4 Ga at 2.99 Å and 4 Ca at 3.34 Å [distorted cuboctahedron]", "Ge2": "5 Pt (1 at 2.44 and 4 at 2.53 Å) and 4 Ca at 3.23 Å"}, "lowest_mixture_of_other_formulas": [{"formula": "CaPt2Ge2", "space_group": "P2_1/c", "share_of_atoms": 0.5, "formation_energy_eV_per_atom": -0.848, "structure_is_from": "OQMD"}, {"formula": "CaPt2GaGe", "space_group": "P4/nmm", "share_of_atoms": 0.5, "formation_energy_eV_per_atom": -0.903, "structure_is_from": "OQMD"}], "energy_above_that_mixture_meV_per_atom": 3}, "notes_on_the_results": {"notes": ["In a separate calculation of its elastic constants at 0 K, a strain lowered the structure's energy, so it came out mechanically unstable. These values are for it undistorted.", "The relaxed crystal is itself among the listed phases, one from Alexandria.", "No lower state came from starting with parallel or opposed spins."]}, "run_times": {"relaxation_and_ground_state": ["The learned potential PET-MAD, first guess at the structure, which DFT may not use (10 atoms): 16 s on 4 vCPUs (AMD EPYC).", "Our DFT code, r²SCAN single point, 9 runs (10 atoms): from 10 s (196 k-points, light settings) to 33 s (64 k-points, spin-polarised) on 4 vCPUs, summing to 2.9 min.", "Our DFT code, r²SCAN single point, 3 runs (20 atoms, spin-polarised, light settings): from 23 s (98 k-points) to 30 s (128 k-points) on 16 vCPUs (AMD EPYC), summing to 79 s.", "Our DFT code, r²SCAN relaxation (10 atoms, 196 k-points, 5 steps): 26 s on 4 vCPUs (AMD EPYC).", "Our DFT code, r²SCAN single point with band energies (10 atoms, 256 k-points, bands at 126 k-points): 16 s on 16 vCPUs (AMD EPYC).", "Our DFT code, r²SCAN single point with density of states (10 atoms, 147 k-points, 1,176-point k-mesh for the density of states): 33 s on 4 vCPUs (AMD EPYC).", "Our DFT code, r²SCAN+SOC single point with density of states (10 atoms, 147 k-points, 1,176-point k-mesh for the density of states): 43 s on 16 vCPUs (AMD EPYC).", "Together these used 53 vCPU-minutes."]}}